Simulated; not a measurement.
{"formula": "TlCe2S6", "space_group": "Immm", "property": "band gap", "method": {"name": "HSE06, without phonons or spin–orbit coupling", "program": "The DFT code, with its own PAW data", "known_error": "We have no test on such magnets, and in our tests on 44 magnetic insulators of 3d metals HSE06 missed the measured gap by 0.7 eV on average."}, "notes": ["Spin–orbit coupling, which is left out, may narrow or close this gap.", "In our tests on 202 insulators with thallium, it took 0.15 eV off the gap in the median, and up to 1.0.", "HSE06 with spin–orbit coupling isn't set up here for magnets.", "The remaining notes are on the crystal's structure and ground state.", "r²SCAN leaves the 4f electron of trivalent Ce at the Fermi level, which can make an insulator a metal. A partly filled 4f shell has several states in r²SCAN, and a calculation can end in one that is up to 0.1 eV per atom above the lowest.", "r²SCAN+rVV10 can give a metal moments that are too large, or that the real one lacks, and can choose the wrong order."], "caution": "The crystal's structure or ground state is in some doubt; see the notes after the results.", "values": {"band_gap_eV": 0.94, "gap_type": null, "least_direct_gap_eV": null, "band_gap_with_spin_orbit_eV": null, "sizes_of_the_largest_moments_within_atomic_spheres_μB": {"Ce": 0.98}}, "structure": {"cell": {"a": 4.068, "b": 5.435, "c": 20.447}, "sites": [["Tl", "2a", 0, 0, 0], ["Ce", "4j", 0.5, 0, 0.3166], ["S", "4i", 0, 0, 0.2223], ["S", "8l", 0, 0.1909, 0.4019]], "relaxed_in": "r²SCAN+rVV10", "starting_structure": "a calculated one, made by putting other elements into a structure from the Materials Project or the Crystallography Open Database and relaxing it with the learned potential PET-OMat"}, "ground_state": {"method": "r²SCAN+rVV10", "program": "dft", "energy_above_hull_meV_per_atom": 0, "band_gap_eV": 0.0, "band_gap_with_spin_orbit_eV": 0.0, "magnetic_order": "ferromagnetic", "kind_of_order_is_decided_in_this_method": false}, "notes_on_the_results": {"notes": ["By itself the majority spin has a gap of 0.94 eV, and the minority spin one of 1.29.", "The band edges were sought over the whole zone, but the least direct gap wasn't.", "HSE06's state is the lowest that the DFT code found in a search among other orbitals, spin states and valences, in the ground state's cell and magnetic order.", "It lies 13 meV per atom below the state that HSE06 reaches without a search, which has no gap.", "Atoms of Ce whose moments are alike in size in r²SCAN+rVV10, at about 0.54 μB, have from 0.02 to 0.98 μB in it.", "Its electrons have less symmetry than the structure, which wasn't relaxed in that state.", "A distortion would probably widen the gap.", "The search can miss a lower state, and doesn't try orders of the charges or orbitals that need a larger cell.", "The gap is from a k-mesh of 64 points, and changes by under 1% on one of 242.", "The structure was relaxed as a metal's, since r²SCAN+rVV10 leaves it no gap.", "The remaining notes are on the crystal's structure and ground state.", "The magnetic order is undecided, since the lowest states are too close to rank with confidence."]}, "run_times": {"this_property": ["HSE06 single point (9 atoms, 64 k-points, spin-polarised): 37 s on 16 vCPUs (Intel Xeon).", "HSE06 search for a lower state of the electrons (9 atoms, 64 k-points, spin-polarised): 17 min on 16 vCPUs (Intel Xeon).", "HSE06 single point with a search for the band edges (9 atoms, 64 k-points, spin-polarised): 58 s on 16 vCPUs (Intel Xeon).", "HSE06 single point with a search for the band edges, on a denser k-mesh (9 atoms, 242 k-points, spin-polarised): 3.4 min on 16 vCPUs (Intel Xeon).", "Together these used 5.9 vCPU-hours."]}}